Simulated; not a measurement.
{"formula": "K3Na2PuO6", "space_group": "C2/m", "property": "relaxed structure and formation energy", "method": {"name": "r²SCAN", "program": "dft", "known_error": "On compounds of Pa to Cm in our tests, with or without rVV10, it missed over 50 measured formation enthalpies by 0.07 to 0.08 eV per atom and 147 volumes by 2.2% on average."}, "notes": ["A learned potential took the relaxation's first steps, and DFT finished it. No distortion of lower symmetry was looked for, except any that an order of spins or orbitals brings, so the crystal may be unstable against one.", "The values with spin–orbit coupling rest on a further run, with no atom moved and the spins started along c. All the others leave it out. With Pa to Cm we haven't tested the coupling's effect on the formation energy against measurement, and it can differ much between functionals and between programs.", "The hull is built from a list of measured and predicted phases of these elements, in the same method. Most of those were relaxed by a learned potential and then loosely by DFT, which in a few left the potential's cell as it was.", "In our tests the cohesive energies of Th to Cm missed by up to 1 eV per atom.", "The density takes Pu's mass number as 244.", "A label such as K1 counts that element's sites, in the structure's order.", "The formation energy is relative to bcc K, bcc Na, distorted δ-Pu (not its usual form, antiferromagnetic in r²SCAN, unlike the real metal) and O₂ molecules.", "Our list of phases has no other structure of this formula, so none was compared.", "A partly filled 5f shell has several states in r²SCAN, and a calculation can end in one that is up to 0.1 eV per atom above the lowest, with another gap and another ranking of the magnetic orders.", "The moments on plutonium are the spins alone, without the orbital moment, which opposes the spin and is usually as large or larger. The real moments on plutonium, and their order, may be quite different, or they may vanish.", "Plutonium has no stable isotope, so this crystal is radioactive.", "With spin–orbit coupling a gap in r²SCAN is usually too narrow, so it needn't be nearer the real one than the gap without.", "r²SCAN can choose the wrong magnetic order, or give one to a crystal that really has none."], "caution": "Some of these results are doubtful; see the notes after them.", "structure": {"cell": {"a": 5.96, "b": 10.272, "c": 6.313, "beta": 107.9}, "sites": [["K", "2a", 0, 0, 0], ["K", "4g", 0, 0.3203, 0], ["Na", "4h", 0, 0.166, 0.5], ["Pu", "2d", 0, 0.5, 0.5], ["O", "4i", 0.29, 0, 0.6966], ["O", "8j", 0.2039, 0.3603, 0.6913]], "relaxed_in": "r²SCAN", "before_relaxation": {"source": "a calculated one from the Alexandria database", "space_group": "C2/m", "cell": {"a": 6.07, "b": 10.461, "c": 6.393, "beta": 108.28}, "sites": [["K", "2a", 0, 0, 0], ["K", "4g", 0, 0.3233, 0], ["Na", "4h", 0, 0.1662, 0.5], ["Pu", "2d", 0, 0.5, 0.5], ["O", "4i", 0.2916, 0, 0.6945], ["O", "8j", 0.2028, 0.3615, 0.6924]]}}, "values": {"formation_energy_eV_per_atom": -2.127, "energy_above_hull_meV_per_atom": 8, "cohesive_energy_eV_per_atom": 4.21, "band_gap_eV": 2.28, "gap_is_direct": false, "least_direct_gap_eV": 2.4, "density_g_per_cm3": 4.54, "volume_Å3_per_atom": 15.33, "magnetic_order": "ferromagnetic", "kind_of_order_is_decided_in_this_method": false, "net_moment_μB_per_formula_unit": 1.0, "formation_energy_with_spin_orbit_eV_per_atom": -2.181, "band_gap_with_spin_orbit_eV": 1.71, "dimensions_of_bonding": 3, "is_polar": false, "nearest_neighbours_Å": {"Pu–O": 2.02, "Na–O": 2.44, "K–O": 2.62}, "neighbours": {"K1": "6 O (4 at 2.62 and 2 at 2.95 Å)", "K2": "6 O (2 at 2.63, 2 at 2.68 and 2 at 2.87 Å)", "Na": "6 O (2 at 2.44, 2 at 2.45 and 2 at 2.47 Å) [NaO₆ octahedron, angles 71 to 100°]", "Pu": "6 O at 2.02 Å [PuO₆ octahedron]", "O1": "1 Pu at 2.02 Å, 2 Na at 2.47 Å and 3 K (2 at 2.68 and 1 at 2.95 Å)", "O2": "1 Pu at 2.02 Å, 2 Na at 2.44 and 2.45 Å and 3 K (1 at 2.62, 1 at 2.63 and 1 at 2.87 Å)"}, "shortest_distances_of_other_pairs_Å": {"K–K": 3.29, "Na–Na": 3.41, "Na–Pu": 3.43, "K–Na": 3.53, "K–Pu": 3.61}, "lowest_mixture_of_other_formulas": [{"formula": "K5PuO6", "space_group": "C2/m", "share_of_atoms": 0.6, "formation_energy_eV_per_atom": -2.114, "structure_is_from": "Alexandria"}, {"formula": "Na5PuO6", "space_group": "C2/m", "share_of_atoms": 0.4, "formation_energy_eV_per_atom": -2.166, "structure_is_by_analogy": true}], "energy_above_that_mixture_meV_per_atom": 8}, "notes_on_the_results": {"notes": ["The lowest orders that were compared lie within 1 meV per magnetic atom of each other, so in this method the crystal would order only below about 10 K, if at all, unless other pairs of spins couple more strongly.", "Through its 6 O, Na shares edges with 3 Na and 3 Pu. Through its 6 O, Pu shares edges with 6 Na. That count leaves out K.", "The magnetic order is undecided, since the lowest states are too close to rank with confidence.", "The band gap runs from the top of the valence bands at the zone-boundary point k = (0, 1, 0) in the minority spin to the bottom of the conduction bands at Γ in the other. The least direct gap within one spin lies at Γ. r²SCAN puts the filled 5f levels of plutonium too high and the empty ones too low, so the real gap may be much wider than r²SCAN's, as it was by 1.5 to 2 eV in our tests of three dioxides. Here k is in the reciprocal axes of the conventional cell."]}, "run_times": {"relaxation_and_ground_state": ["The learned potential PET-OMat, first guess at the structure, which DFT may not use (12 atoms): 8 s on 4 vCPUs (AMD EPYC).", "r²SCAN single point, 10 runs: from 6 s (12 atoms, 32 k-points, light settings) to 33 s (12 atoms, 60 k-points, spin-polarised) on 4 vCPUs, summing to 3.0 min.", "r²SCAN single point, 11 runs (spin-polarised): from 5 s (24 atoms, 18 k-points, light settings) to 46 s (12 atoms, 192 k-points) on 16 vCPUs, summing to 3.4 min.", "r²SCAN relaxation (12 atoms, 60 k-points, spin-polarised, 7 steps): 24 s on 16 vCPUs (AMD EPYC).", "r²SCAN single point with band energies, 2 runs (12 atoms, 240 k-points, spin-polarised): 12 s (bands at 25 k-points) and 20 s (bands at 118 k-points) on 16 vCPUs (AMD EPYC).", "r²SCAN single point with band energies (12 atoms, 32 k-points, bands at 13 k-points, spin-polarised): 20 s on 4 vCPUs (Intel Xeon).", "r²SCAN+SOC single point with band energies, 2 runs (12 atoms, 32 k-points): 16 s (bands at 13 k-points) and 3.1 min (with a search for the band edges over many further k-points) on 16 vCPUs.", "Together these used 2.3 vCPU-hours."]}}